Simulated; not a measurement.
{"formula": "ZrNbP", "space_group": "Pnma", "property": "Raman spectrum", "method": {"name": "harmonic modes at Γ, from force constants by perturbation theory in r²SCAN", "program": "The DFT code, with our own scripts for the modes and their symmetries", "known_error": "In our tests on 8 metals, half of 23 measured Raman lines were met within 2.1%, but three were 13 to 15% off."}, "notes": ["Only a few kinds of bond are examined in naming a mode's motion, so it may also stretch others.", "The lines' areas aren't calculated.", "The k-points can move a metal's low modes far: in our tests a denser mesh raised one by half in one metal, and made a large imaginary one real in another."], "caution": "Some of these results are doubtful; see the notes after them.", "structure": {"cell": {"a": 6.893, "b": 3.577, "c": 8.32}, "sites": [["Zr", "4c", 0.0357, 0.25, 0.1687], ["Nb", "4c", 0.1383, 0.25, 0.5597], ["P", "4c", 0.2605, 0.25, 0.858]], "relaxed_in": "r²SCAN", "starting_structure": "a measured one from the Crystallography Open Database"}, "values": {"lines_allowed_by_symmetry": 18, "strongest_line_cm-1": null, "strongest_line_percent_of_area": null, "strongest_line_efficiency_1e-9_per_cm_per_sr": null, "total_efficiency_1e-9_per_cm_per_sr": null, "lines": [{"frequency_cm-1": 118, "symmetry": "Ag", "kinetic_energy_and_motion": "Zr 76%, P 17%"}, {"frequency_cm-1": 156, "symmetry": "B1g", "kinetic_energy_and_motion": "Zr 90%"}, {"frequency_cm-1": 161, "symmetry": "Ag", "kinetic_energy_and_motion": "Zr 50%, Nb 33%, P 17%"}, {"frequency_cm-1": 169, "symmetry": "B2g", "kinetic_energy_and_motion": "Zr 93%"}, {"frequency_cm-1": 179, "symmetry": "B2g", "kinetic_energy_and_motion": "Zr 92%"}, {"frequency_cm-1": 185, "symmetry": "B3g", "kinetic_energy_and_motion": "Zr 99%"}, {"frequency_cm-1": 194, "symmetry": "Ag", "kinetic_energy_and_motion": "Nb 49%, Zr 40%"}, {"frequency_cm-1": 204, "symmetry": "B3g", "kinetic_energy_and_motion": "Nb 81%, P 18%"}, {"frequency_cm-1": 213, "symmetry": "B1g", "kinetic_energy_and_motion": "Nb 91%"}, {"frequency_cm-1": 219, "symmetry": "B2g", "kinetic_energy_and_motion": "Nb 75%, P 17%"}, {"frequency_cm-1": 230, "symmetry": "Ag", "kinetic_energy_and_motion": "Nb 71%, Zr 22%"}, {"frequency_cm-1": 244, "symmetry": "B2g", "kinetic_energy_and_motion": "Nb 95%"}, {"frequency_cm-1": 296, "symmetry": "B2g", "kinetic_energy_and_motion": "P 77%, Nb 21%; stretches Zr–P"}, {"frequency_cm-1": 301, "symmetry": "Ag", "kinetic_energy_and_motion": "P 74%; stretches Zr–P"}, {"frequency_cm-1": 339, "symmetry": "B1g", "kinetic_energy_and_motion": "P 82%; stretches Zr–P"}, {"frequency_cm-1": 342, "symmetry": "B3g", "kinetic_energy_and_motion": "P 82%, Nb 18%; stretches Zr–P and Nb–P"}, {"frequency_cm-1": 353, "symmetry": "B2g", "kinetic_energy_and_motion": "P 95%; stretches Nb–P"}, {"frequency_cm-1": 387, "symmetry": "Ag", "kinetic_energy_and_motion": "P 74%, Nb 25%; stretches Nb–P"}], "optical_modes_by_where_symmetry_allows_them": {"Raman": "6Ag + 3B1g + 6B2g + 3B3g", "infrared": "5B1u + 2B2u + 5B3u", "neither Raman nor infrared": "3Au"}}, "ground_state": {"method": "r²SCAN", "program": "dft", "energy_above_hull_meV_per_atom": 0, "magnetic_order": "none"}, "notes_on_the_results": {"notes": ["In r²SCAN the crystal has no gap, so any laser would be in resonance.", "A separate calculation of its harmonic spectrum, by frozen waves, found no imaginary mode at its own wavevectors."]}, "run_times": {"this_property": ["r²SCAN DFPT Γ-point phonons with their ground state (12 atoms, 420 k-points): 13 min on 16 vCPUs (AMD EPYC)."]}}